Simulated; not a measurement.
{"formula": "Y3InC", "space_group": "Pm-3m", "property": "Seebeck coefficient against doping and temperature", "of": {"carriers": "holes"}, "method": {"name": "Boltzmann equation at a constant relaxation time, on r²SCAN's bands with spin–orbit coupling", "program": "The DFT code and BoltzTraP2 26.3.1", "known_error": "In our tests on six undoped semimetals at 300 K, it had the wrong sign in four, and missed the measured coefficients by 9 to 177 μV/K. In later tests with the DFT code on ScAs and WSi₂, whose bands overlap by over 1 eV, it had the right signs, and missed their small coefficients by up to 7 μV/K. Our only test on a doped crystal whose bands overlap by over 0.1 eV in r²SCAN was Cu₃SbSe₄, which is really a semiconductor, and there it missed measured coefficients by up to 340 μV/K."}, "notes": ["BoltzTraP2 interpolated the bands from 126 k-points that symmetry leaves distinct, and misses further points near the edges by about 1 meV.", "Each mass is that of one parabolic band with as many holes and the same conductivity or Seebeck coefficient. Those are of the holes alone, and count the undoped crystal's own among them.", "While one sign of carrier conducts, the coefficient depends on how the relaxation time changes with energy, and not on its length. The second set of values has scattering in proportion to the density of states, which in doped crystals missed measurements by more, nearly always falling short, and sometimes had the wrong sign. Among undoped semimetals it had the measured sign in CoSi, NbP, NbAs, TaAs and ScAs, but on r²SCAN's bands not in Fe₂VAl.", "Doping only moves the Fermi level in the static crystal's bands, which is crude at 10²¹ per cm³. Phonon drag and polarons are left out, and whether the crystal can be so doped or so heated isn't calculated."], "caution": "Some of these results are doubtful; see the notes after them.", "structure": {"cell": {"a": 4.919}, "sites": [["Y", "3c", 0, 0.5, 0.5], ["In", "1a", 0, 0, 0], ["C", "1b", 0.5, 0.5, 0.5]], "relaxed_in": "r²SCAN", "starting_structure": "a calculated one from the Materials Project"}, "values": {"net_doping_per_cm3": [1e+18, 1e+19, 1e+20, 1e+21], "seebeck_coefficient_microvolt_per_K": {"300 K": [-41, -38, 8, 55], "600 K": [-30, -27, 7, 92], "900 K": [-22, -20, 3, 106]}, "seebeck_coefficient_with_scattering_by_density_of_states_microvolt_per_K": {"300 K": [14, 14, 12, -26], "600 K": [2, 2, 3, -22], "900 K": [-13, -13, -11, -20]}, "conductivity_over_relaxation_time_1e18_per_ohm_m_s": {"300 K": [9.3, 9.1, 8.3, 30], "600 K": [12, 12, 12, 28], "900 K": [17, 17, 17, 27]}, "undoped_seebeck_coefficient_microvolt_per_K": {"300 K": -41, "600 K": -30, "900 K": -22}, "undoped_seebeck_coefficient_with_scattering_by_density_of_states_microvolt_per_K": {"300 K": 14, "600 K": 2, "900 K": -13}, "undoped_conductivity_over_relaxation_time_1e18_per_ohm_m_s": {"300 K": 9.3, "600 K": 12, "900 K": 17}, "undoped_carriers_of_each_sign_per_cm3": {"300 K": 6.5e+19, "600 K": 1.2e+20, "900 K": 2.2e+20}, "fermi_level_below_the_valence_band_top_eV": {"300 K": [0.1, 0.1, 0.15, 0.35], "600 K": [0.11, 0.12, 0.14, 0.32], "900 K": [0.11, 0.11, 0.13, 0.28]}, "conductivity_mass_in_electron_masses": {"300 K": [0.49, 0.49, 0.53, 0.95], "600 K": [0.61, 0.62, 0.65, 1.0], "900 K": [0.82, 0.82, 0.85, 1.1]}, "seebeck_mass_in_electron_masses": {"300 K": [0.58, 0.58, 0.63, 1.9], "600 K": [0.78, 0.79, 0.85, 1.7], "900 K": [1.1, 1.2, 1.2, 1.8]}, "highest_power_factor_over_relaxation_time_1e10_W_per_m_K2_s": {"300 K": 9.0, "600 K": 24, "900 K": 31}, "doping_at_that_power_factor_per_cm3": {"300 K": 1e+21, "600 K": 1e+21, "900 K": 1e+21}, "seebeck_coefficient_at_that_power_factor_microvolt_per_K": {"300 K": 55, "600 K": 92, "900 K": 106}, "overlap_of_these_bands_eV": 0.17}, "ground_state": {"method": "r²SCAN", "program": "dft", "energy_above_hull_meV_per_atom": 0, "magnetic_order": "none"}, "notes_on_the_results": {"notes": ["The undoped crystal's own electrons and holes change the coefficient by 10 μV/K or more up to 10²⁰ per cm³ at 300 K, up to 10²⁰ at 600 K and up to 10²¹ at 900 K, and the second set's often at heavier doping and lower temperature too. Those values, of which some even have their sign reversed, hang on the overlap, and on giving electrons and holes the same relaxation time. r²SCAN can close a real gap. HSE06 gives these bands no gap.", "The bands have an overlap of 0.17 eV, against an overlap of 0.19 eV without spin–orbit coupling. A narrow gap or an overlap can change much with the method, and these results with it.", "Within 0.3 eV of their top, the valence bands have maxima at Γ (one valley).", "If the real crystal has a gap, even HSE06 may leave it too narrow or closed, since the structure was relaxed without one, which can move the bonds that set it.", "The undoped values hang on the overlap, and the coefficient above all on the assumption that electrons and holes have the same relaxation time. At 300 and 600 K the two sets disagree even in its sign, so the bands alone don't settle it.", "The highest power factor is sought among the dopings of 10¹⁷ to 10²¹ per cm³ that give the coefficient the carriers' own sign, and leave the Fermi level within 0.5 eV of the overlap. At 300, 600 and 900 K it is still rising at one of those limits. At 300 and 600 K its coefficient is under 100 μV/K in size, so the carriers' own conduction of heat would leave a poor thermoelectric.", "The remaining notes are on the crystal's structure and ground state.", "The ground state's bands, in r²SCAN, touch or overlap only slightly, and that functional can close a real gap."]}, "run_times": {"this_property": ["r²SCAN+SOC single point with band energies (5 atoms, 500 k-points, bands at 28 k-points): 14 s on 4 vCPUs (AMD EPYC).", "r²SCAN+SOC single point with band energies, 3 runs (5 atoms, 500 k-points): from 6 s (bands at 46 k-points) to 8 s (bands at 30 k-points) on 16 vCPUs (AMD EPYC), summing to 22 s.", "BoltzTraP2, band interpolation and Boltzmann transport (5 atoms, 8 bands, 126 irreducible k-points): 11 s on 4 vCPUs (AMD EPYC).", "BoltzTraP2, band interpolation and search for valleys (5 atoms, 8 bands, 126 irreducible k-points): 10 s on 4 vCPUs (AMD EPYC).", "Together these used 8.2 vCPU-minutes."]}}